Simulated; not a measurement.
{"formula": "Nb2W3", "space_group": "I4/mmm", "property": "plasma frequency and Fermi velocity", "method": {"name": "r²SCAN", "program": "The DFT code and BoltzTraP2 26.3.1", "known_error": "In our tests on 28 metals, its plasma frequencies missed the measured ones by 13% in the median and were mostly too high, most of all in the magnets Fe and FeSn, at 1.7 and 2.6 times the measured."}, "notes": ["BoltzTraP2 interpolated the bands from 528 irreducible k-points. The sums over the Fermi surface are at 300 K, without spin–orbit coupling. The plasma frequency is Drude's, unscreened. All electrons are taken to have one mean free path λ, which isn't calculated. Correlations that make electrons heavier are left out."], "structure": {"cell": {"a": 3.211, "c": 16.133}, "sites": [["Nb", "4e", 0, 0, 0.4002], ["W", "2a", 0, 0, 0], ["W", "4e", 0, 0, 0.2028]], "relaxed_in": "r²SCAN", "starting_structure": "a calculated one from the Alexandria database"}, "values": {"plasma_frequency_eV": 7.06, "rms_fermi_velocity_1e5_m_per_s": 8.19, "resistivity_times_mean_free_path_1e-16_ohm_m2": 8.54, "lowest_plasma_frequency_eV": 6.31, "highest_plasma_frequency_eV": 7.4, "resistivity_times_mean_free_path_along_best_axis_1e-16_ohm_m2": 7.73, "resistivity_times_mean_free_path_along_worst_axis_1e-16_ohm_m2": 10.8}, "ground_state": {"method": "r²SCAN", "program": "dft", "energy_above_hull_meV_per_atom": 8, "magnetic_order": "none"}, "notes_on_the_results": {"notes": ["The plasma frequency is 7.40 eV in the ab plane and 6.31 along c, with a root mean square of 7.06. On their own k-mesh, these sums have 0.47 states per eV and atom at the Fermi level.", "The resistivity times λ is 7.73 × 10⁻¹⁶ Ω m² in the ab plane and 10.8 along c, with a harmonic mean of 8.54."]}, "run_times": {"this_property": ["r²SCAN single point with band energies, 4 runs (5 atoms, 576 k-points): from 10 s (bands at 87 k-points) to 21 s (bands at 320 k-points) on 4 vCPUs (AMD EPYC), summing to 60 s.", "r²SCAN single point with band energies (5 atoms, 576 k-points, bands at 528 k-points): 8 s on 16 vCPUs (AMD EPYC).", "BoltzTraP2, band interpolation and Boltzmann transport, 3 runs (5 atoms, 8 bands): from 15 s (244 irreducible k-points) to 20 s (528 irreducible k-points) on 4 vCPUs (AMD EPYC), summing to 52 s.", "Together these used 9.6 vCPU-minutes."]}}